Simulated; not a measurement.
{"formula": "Ho3Cu4Ge4", "space_group": "Immm", "property": "Bader charges", "method": {"name": "r²SCAN, with Bader's analysis of the density", "program": "our DFT code", "known_error": "In our tests on ten compounds of lanthanides with 4f in the core, our DFT code's charge on the lanthanide was 0.03 to 0.08 e higher than VASP's, and no other element's differed by more."}, "notes": ["Sites are numbered by element in the order of the structure's list, and are given only where an element's atoms differ by 0.05 e or more.", "A Bader charge is not an oxidation state: in a salt it's usually smaller, and in an alloy it also counts how the atoms share the space.", "Our own script averages the atoms' charges, and gives any maximum of the density on a bond between two like atoms of a non-metal or metalloid to those atoms.", "Electrons between the atoms, as in an electride, count as an atom's unless the density has a maximum there.", "The remaining notes are on the crystal's structure and ground state.", "Ho is calculated as trivalent, with its 4f electrons held in the core, so their moment and levels are left out. Its PAW file is pslibrary's, regenerated with an added f projector that was set by agreement with VASP."], "values": {"mean_charges_e": {"Ho": 1.58, "Cu": -0.24, "Ge": -0.94}, "charges_of_unlike_sites_e": {"Ge1": -1.12, "Ge2": -0.77}, "mean_basin_volumes_Å3": {"Ho": 15.8, "Cu": 14.3, "Ge": 21.0}}, "structure": {"cell": {"a": 4.155, "b": 6.595, "c": 13.791}, "sites": [["Ho", "2a", 0, 0, 0], ["Ho", "4j", 0.5, 0, 0.3696], ["Cu", "8l", 0, 0.3107, 0.331], ["Ge", "4h", 0, 0.1914, 0.5], ["Ge", "4i", 0, 0, 0.2168]], "relaxed_in": "r²SCAN", "starting_structure": "a measured one from the Crystallography Open Database"}, "ground_state": {"method": "r²SCAN", "program": "our DFT code", "energy_above_hull_meV_per_atom": 0, "magnetic_order_without_4f_moments": "none"}, "run_times": {"this_property": ["Our DFT code, r²SCAN single point with Bader charges (11 atoms, 480 k-points): 56 s on 4 vCPUs (AMD EPYC)."]}}